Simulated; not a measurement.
{"property": "local vibrational modes of a defect", "host": "bulk 2H-WSe₂", "formula": "WSe2", "defect": "O on a site of Se paired with a vacancy of W", "symbol": "O_Se–v_W", "charge": "-2", "space_group_of_the_host": "P6_3/mmc", "series": ["Local modes of O on a site of Se paired with another defect, in bulk 2H-WSe₂", "Local modes of O_Se–v_W in bulk 2H-WSe₂, by charge", "Local modes of O_Se–v_W(-2) across hosts"], "method": "Every value is calculated by DFT, and not measured, in the plane-wave PAW program VASP 6.6.1, and is in the meta-GGA r²SCAN unless it's under another method's name. The cell has 120 sites, on the measured lattice (Schutte et al., Journal of Solid State Chemistry, 1987, doi:10.1016/0022-4596(87)90057-0), with one mean-value k-point, a cutoff of 500 eV and the PAW files O_GW_new, Se_GW and W_sv_GW. Its charge has a uniform background, and its forces no correction for that. Each run began with a rough one in PBEsol, from neutral atoms, whose mismatch in charge can set off a BRMIX warning there. The form and spin that it starts from were the lowest at this charge in HSE06, in a search of many sites, shapes and spins in our DFT code, on an earlier build, in which this charge is stable for some Fermi levels. That leaves out states whose carrier spreads into the host's bands. Such a search misses a lower form in about 4% of cases. r²SCAN relaxed that start, and moved the light atom (O#1) by ±0.02 Å along three axes. The other force constants began as the perfect supercell's in r²SCAN, with guessed springs for new bonds. Those that a local mode needs were then calculated, by further moves along it, until at least 95% of it lay along calculated moves. That analysis is by our own code. To compare methods, r²SCAN, the screened hybrid HSE06 and the GGAs PBEsol and RPBE were each set to relax the defect in a cell of 72 sites with one k-point, and to move it there along the highest of those modes, up to three (only the highest of a degenerate set), allowing for a small change in their shape. All keep that one lattice. Each method's own would change its values. There is no dispersion term, spin–orbit coupling, temperature or zero-point expansion of the lattice.", "lab_check": "For modes of heavier atoms, r²SCAN passed a check against 45 measured lines in semiconductors, with none in an oxide. It found no mode for one. Its harmonic values of the rest were 2.0% off on average and 9% at worst, and its changes between defects in one host were 8% off, with the right sign in 269 of the 270 that were over 3%. HSE06 was about 2% off, and PBEsol and RPBE 3 to 4% too low. Over both H and heavier atoms, 45 isotope shifts were 4.6% off. Most of the measured lines were read in abstracts, reviews and tables, and no mode in a gap of the host's bands was among them.", "known_error": "Most defects' modes in such crystals differ by under 3% between this cell and a smaller one. But among those for which the smaller was given up, as here, they differed by up to 15%, and no cell larger than this one was tried. Harder PAW files at 950 eV changed 115 defects' modes by 0.5% on average and 7% at most. Moving every atom changed three defects' by at most 0.2%. A mode near a band's edge can count as local in one cell and not in another, and one can be missed if it's weakly localised, above all in a gap, or if it lies mostly on a displaced neighbour. Under 1,000 cm⁻¹ HSE06's values, which come from its forces, are now and then rough. ", "definitions": "A local mode here lies outside the perfect crystal's phonon bands (over 1% above their top, or in a gap and 2.5% clear of them), and has at least 30% of its kinetic energy on the light atoms and their neighbours. The defect's other atoms may have modes of their own, which are given apart, and only where they were calculated and lie over 2% above the bands. The point group is that of the atoms within about 3 Å of the defect, to 0.05 Å. Modes that it makes degenerate are given as one, at their mean, since the cell's shape and its k-points can split them, and can lower the point group too. Wavenumbers are harmonic unless they're called anharmonic, and are for each element's commonest isotope. Whether a mode shows in infrared absorption or Raman scattering isn't calculated. A light atom's force constants and own wavenumbers are with every other atom held, along its three principal axes, and aren't lines of a spectrum. Its quartiles are those of the wavenumbers among which its kinetic energy along that axis is shared once all atoms move. Inside the host's bands these are rough, since they rest mostly on the perfect crystal's force constants, and are no sharp lines. A small v is a vacancy.", "notes": ["In the search another spin lay within about 0.1 eV, so its spin is undecided.", "A smaller cell, of 72 sites, was tried first and given up. A light atom's bond came out 1.0% off the search's.", "PBEsol has no value for a mode that may mix strongly with others in that method, or that it found unstable."], "structure_in_r²SCAN": {"shape": "One O lies 0.74 Å from a 3-fold site of Se, with 2 W at 1.94 to 1.96 Å. A 6-fold site of W is empty, 2.41 Å from the O.", "point_group": "C1, but within 0.15 Å of Cs", "atoms_Å": {"O#1": "0.000 0.000 0.000", "W#2": "0.114 1.626 1.057", "W#3": "-1.347 -0.967 1.043"}, "largest_force_left_eV/Å": 0.006}, "electrons_in_r²SCAN": {"net_spin_μB": 0, "least_gap_within_one_spin_at_the_k_point_eV": 0.34, "energies_of_other_net_spins_above_it_unrelaxed_with_72_sites_and_one_k_point_eV": {"2 μB": 0.22}}, "top_of_the_host's_phonon_bands_in_r²SCAN": "313 cm⁻¹, from the force constants of a perfect cell of 120 sites. Those lack the long-range field of the longest longitudinal optical waves, which may lie higher, or in a gap. Without that field a gap among the optical bands can also close, and a mode in it then isn't listed.", "local_modes": [{"r²SCAN_wavenumber_cm⁻¹": 606, "degeneracy": 1, "lies": "94% above the host's phonon bands", "shares_of_its_kinetic_energy": {"O#1": 0.93, "W#2": 0.04, "W#3": 0.03}, "moves_for_a_longest_of_1": {"O#1": "0.48 -0.33 -0.82", "W#2": "-0.01 0.04 0.04", "W#3": "-0.04 -0.02 0.03"}, "changes_of_bonds_with_those_moves": {"O#1–W#2": 0.75, "O#1–W#3": 0.65}, "direction_of_O#1's_move": "35° from the c axis", "isotopes_in_r²SCAN": [{"change": "¹⁸O in place of ¹⁶O at O#1", "wavenumber_cm⁻¹": 574, "shift_cm⁻¹": -32.2}], "by_method_with_72_sites_and_one_k_point_cm⁻¹": {"r²SCAN": 607, "HSE06": 620, "PBEsol": 595, "RPBE": 582}, "methods'_range_as_%_of_their_mean": 6.3}, {"r²SCAN_wavenumber_cm⁻¹": 464, "degeneracy": 1, "lies": "48% above the host's phonon bands", "motion": "O#1 moves to and fro between W#2 and W#3, lengthening one distance as it shortens the other: an asymmetric stretch.", "shares_of_its_kinetic_energy": {"O#1": 0.95}, "moves_for_a_longest_of_1": {"O#1": "0.51 0.86 -0.04"}, "changes_of_bonds_with_those_moves": {"O#1–W#2": -0.75, "O#1–W#3": 0.83}, "direction_of_O#1's_move": "87° from the c axis", "isotopes_in_r²SCAN": [{"change": "¹⁸O in place of ¹⁶O at O#1", "wavenumber_cm⁻¹": 439, "shift_cm⁻¹": -25.2}], "by_method_with_72_sites_and_one_k_point_cm⁻¹": {"r²SCAN": 471, "HSE06": 464, "PBEsol": 472, "RPBE": 451}, "methods'_range_as_%_of_their_mean": 4.5}, {"r²SCAN_wavenumber_cm⁻¹": 317, "degeneracy": 1, "lies": "1% above the host's phonon bands, but so near them that the longest longitudinal optical waves, which the cell lacks, may reach it", "shares_of_its_kinetic_energy": {"O#1": 0.8, "W#3": 0.04, "W#2": 0.03}, "moves_for_a_longest_of_1": {"O#1": "-0.72 0.41 -0.57", "W#2": "0.05 -0.01 0.01", "W#3": "0.04 -0.05 0.02"}, "direction_of_O#1's_move": "55° from the c axis", "isotopes_in_r²SCAN": [{"change": "¹⁸O in place of ¹⁶O at O#1", "no_value": "It then mixes with other modes, or no longer counts as local."}], "by_method_with_72_sites_and_one_k_point_cm⁻¹": {"r²SCAN": 322, "HSE06": 321, "RPBE": 307}, "methods'_range_as_%_of_their_mean": 4.5}], "light_atoms_in_r²SCAN": [{"atom": "O#1", "neighbours_Å": {"W#2": 1.943, "W#3": 1.959}, "angle_between_them_°": 99, "principal_axes": [{"axis": "-0.48 0.33 0.81", "force_constant_eV/Å²": 20.2, "own_wavenumber_cm⁻¹": 586, "quartiles_cm⁻¹": [610, 610, 610]}, {"axis": "0.51 0.86 -0.05", "force_constant_eV/Å²": 12.1, "own_wavenumber_cm⁻¹": 453, "quartiles_cm⁻¹": [460, 460, 460]}, {"axis": "0.72 -0.39 0.58", "force_constant_eV/Å²": 5.28, "own_wavenumber_cm⁻¹": 299, "quartiles_cm⁻¹": [320, 320, 320]}]}], "bonds_by_method_with_72_sites_and_one_k_point_Å": {"mean from O#1 to W#2 and W#3": {"r²SCAN": 1.953, "HSE06": 1.943, "PBEsol": 1.951, "RPBE": 1.971}}, "host_crystal": {"primitive_cell_Å": ["3.2820 0.0000 0.0000", "-1.6410 2.8423 0.0000", "0.0000 0.0000 12.9600"], "supercell_matrices": {"120 sites": [[0, -4, 0], [1, 0, 1], [-5, -3, 0]], "72 sites": [[-2, 2, 0], [-4, -2, 0], [1, 0, 1]]}}, "run_times": ["r²SCAN relaxation, force constants and local modes, in VASP, in the small cell (71 atoms): 2,555 s on 16 vCPUs (AMD EPYC).", "r²SCAN relaxation, force constants and local modes, in VASP, in the main cell (119 atoms): 5,928 s on 32 vCPUs (Intel Xeon).", "r²SCAN relaxation and displacements, in VASP, in the small cell (71 atoms): 2,392 s on 16 vCPUs (Intel Xeon).", "HSE06 relaxation and displacements, in VASP, in the small cell (71 atoms): 5,588 s on 32 vCPUs (AMD EPYC).", "PBEsol relaxation and displacements, in VASP, in the small cell (71 atoms): 969 s on 16 vCPUs (Intel Xeon).", "RPBE relaxation and displacements, in VASP, in the small cell (71 atoms): 1,073 s on 16 vCPUs (AMD EPYC).", "r²SCAN single point at another spin, in VASP, in the small cell (71 atoms): 204 s on 32 vCPUs (AMD EPYC)."]}